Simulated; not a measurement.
{"material": "amorphous SiO₂/largely crystalline HfO₂ with an oxide layer of 50% Sc and 50% Ta, at 10.9×10¹⁴ cations/cm²", "family": "thinner and thicker dipole layers between amorphous silica and largely crystalline hafnia", "design": {"dopant": "Ta", "codopant": "Sc", "share": 50, "cations": 12}, "added_cations_1e14_per_cm2": {"Sc": 5.44, "Ta": 5.44}, "method": "Learned potentials made this structure. NEP89 quenched the two films, and PET-MAD relaxed them, and then, with every mass set to 25 u, melted the middle of the stack at 5000 K, held it at 3200 K for 4.5 ps, cooled it to 1400 K in 9 ps and then to 100 K, and relaxed it. r²SCAN at 500 eV (PAW, Γ point, dipole correction) then relaxed it for up to 12 steps, towards 0.12 eV/Å. Atoms tagged 0 stayed where the potentials put them, and those tagged 2 moved as one body. The undoped stacks' and crystalline oxides' values were calculated beforehand in the DFT code, with the same PAW files. A threshold shift is the vacuum step of a blank, which is the same stack with a layer of HfO₂, less this stack's. The blank's layer has as many cations as this one. What HSE06 adds to the blank is taken from a blank with eight. No cell was tested for whether bonds still join the silica to the hafnia.", "check_against_measurements": "At this dose the method failed its check. With La, Al and Y, mean shifts from the blank were 0.37 V off, where predicting no shift gives 0.29, though the three came out in the measured order. From the stack with no layer, which wasn't the check's zero, they were 0.20 V off. The measured values were interpolated or scaled from other doses, and the other elements and quantities are unchecked at this one. Measured with Sc alone, in other stacks: −0.05 V for a whole film of its oxide, with fixed charge taken out (Adachi et al., ECS Transactions 11(4), 157, 2007). Measured with Ta alone, in other stacks: about +0.1 V from a cap of unknown dose (Sato et al., VLSI Symposium 2008).", "limits": "There is no silicon channel, gate metal or fixed charge, and the layer was put at the interface by hand. The potentials have no explicit long-range electrostatics. PET-MAD's energies favour large dipoles more than r²SCAN's do, so it probably exaggerates differences between layers. The slab's free faces can set its gap. The melt's height is fixed by an assumed volume for each oxide, which the added thickness mostly repeats.", "note": "This is one small glass. Its step scatters from glass to glass by 0.6 to 1.2 V, depending on the layer, so only the mean of many is a prediction. A state's shares are as the DFT code divides it among the atoms, and another division would give other shares.", "zero_of_the_shifts": "The blank only adds HfO₂ to HfO₂, which should shift nothing, yet its vacuum step lies 0.41 ± 0.05 V from that of the stack with no layer, for an unknown cause. So the zero of these shifts is unsure by about that much, and those from the blank were mostly more negative than the measured ones. This layer's mean shift is negative from the blank and positive from the stack with no layer, so the calculation doesn't show which way it moves a threshold.", "threshold_shift_of_all_cells_V": {"mean": -0.111, "standard_error": 0.075, "cells": 128, "mean_from_the_stack_with_no_layer": 0.299}, "r2SCAN": {"vacuum_step_hafnia_less_silica_eV": -1.653, "slab_gap_eV": 3.898, "highest_filled_state_shares": {"Si": 0.0, "O": 0.96, "Hf": 0.03, "Sc": 0.0, "Ta": 0.01}, "lowest_empty_state_shares": {"Si": 0.01, "O": 0.35, "Hf": 0.17, "Sc": 0.06, "Ta": 0.41}, "threshold_shift_V": -0.283, "largest_force_left_eV_per_angstrom": 0.099, "dopants": {"Sc": {"effective_coordination_number": 5.06, "oxygen_bond_angstrom": 2.069, "share_of_its_oxygens_on_Si": 0.44, "share_of_its_oxygens_on_Hf": 0.52}, "Ta": {"effective_coordination_number": 5.56, "oxygen_bond_angstrom": 1.972, "share_of_its_oxygens_on_Si": 0.23, "share_of_its_oxygens_on_Hf": 0.61}}, "Si_O_Si_bridges": 40, "oxygens_on_one_Si": 16, "O_O_bonds": 0}, "structure_from_the_learned_potentials": {"cell_angstrom": [10.5, 10.5, 31.0], "elements": "Si O Si Si Si O O Si O O Si O O O O O Si O Si O O O O Si O Si Si O O O O Si O O O Si Si Si O O O Si Si Si Si O Si O O O O O O Si O O Si O O O O O O O O O Si O O Si O O Hf Hf O O O O Hf O Hf O O O O O O O Hf O O O O Hf Hf O O O Hf Hf O O Hf Hf O O O Hf O O O O O O O Hf Hf O Hf O O O O O O O O Hf O Hf O Hf Hf O O Hf O Hf O Hf O Hf Hf O Sc Ta Sc O O Sc O O Ta O O O Ta O O O O O Sc Ta O O O O O O Sc O O Ta Sc O O Ta O O", "tags": "000101000001100001110101011000110100001110110110101011000011010011101011212221211122111211212222122122212211221122212211112211121211211221221111111111111111111111111111111111111111", "positions_angstrom": [[4.517, 4.554, 6.382], [3.075, 4.313, 7.075], [4.161, 9.939, 6.399], [6.007, 7.136, 14.005], [8.043, 7.101, 6.465], [4.334, 0.535, 10.408], [4.951, 3.144, 5.725], [3.866, 0.668, 8.88], [1.1, 3.578, 8.742], [8.564, 9.489, 8.83], [5.426, 1.963, 6.742], [10.412, 0.747, 12.694], [9.359, 9.112, 11.323], [9.339, 2.092, 8.47], [1.422, 2.11, 6.635], [8.844, 5.83, 5.868], [1.598, 0.598, 7.215], [8.599, 2.657, 12.866], [1.328, 1.458, 12.992], [8.263, 6.855, 11.321], [9.036, 8.365, 6.527], [5.832, 4.498, 15.62], [6.899, 2.22, 7.308], [8.872, 1.107, 12.56], [2.257, 0.732, 8.694], [6.888, 6.016, 11.272], [8.178, 9.683, 10.391], [7.51, 6.721, 7.962], [4.508, 1.939, 8.096], [8.569, 0.456, 6.573], [7.439, 4.498, 11.502], [0.977, 4.644, 13.205], [5.689, 4.797, 7.489], [3.864, 2.754, 14.712], [2.621, 10.382, 6.18], [6.006, 6.187, 8.261], [9.541, 4.578, 6.584], [8.461, 1.982, 7.089], [4.456, 10.299, 12.934], [5.993, 6.074, 9.898], [2.186, 5.278, 12.4], [9.264, 9.726, 7.363], [5.266, 2.994, 15.516], [3.452, 10.374, 11.639], [1.624, 3.633, 7.189], [9.623, 7.714, 13.559], [9.592, 7.61, 11.911], [5.227, 0.574, 5.927], [4.588, 7.395, 14.667], [0.638, 4.596, 6.324], [9.91, 4.915, 12.71], [5.017, 7.252, 7.54], [2.942, 8.901, 11.349], [2.955, 1.568, 15.383], [9.304, 4.631, 8.217], [4.519, 5.859, 5.391], [5.155, 7.275, 5.914], [0.322, 10.137, 7.408], [0.507, 0.2, 18.175], [1.94, 0.817, 14.358], [6.736, 7.377, 5.53], [8.051, 0.311, 13.756], [4.384, 8.617, 5.492], [4.37, 9.854, 8.039], [0.888, 5.337, 14.684], [9.736, 3.438, 10.654], [8.892, 3.952, 11.935], [8.979, 3.137, 6.067], [6.426, 2.067, 14.863], [10.008, 3.449, 9.102], [1.12, 3.021, 13.25], [8.089, 0.711, 11.172], [3.646, 2.94, 24.089], [2.06, 3.88, 20.922], [8.889, 1.53, 23.604], [3.648, 1.568, 25.563], [1.898, 4.058, 23.787], [3.247, 5.515, 21.452], [0.147, 2.944, 24.084], [5.389, 4.031, 20.644], [5.394, 9.232, 21.28], [3.498, 2.837, 21.991], [5.394, 1.53, 23.603], [3.644, 6.828, 25.534], [5.427, 9.419, 19.302], [0.063, 7.628, 21.83], [7.22, 2.763, 22.046], [1.901, 9.315, 23.775], [5.291, 5.715, 21.648], [8.768, 2.377, 20.1], [7.146, 4.389, 25.608], [0.19, 3.583, 21.956], [3.643, 4.386, 25.609], [0.149, 8.198, 24.055], [5.394, 5.536, 25.173], [8.894, 4.055, 23.792], [8.635, 10.111, 19.614], [3.652, 9.624, 25.593], [8.899, 0.274, 25.181], [8.764, 3.401, 18.309], [5.394, 4.056, 23.797], [0.148, 4.389, 25.602], [7.149, 8.195, 24.059], [5.331, 1.958, 21.382], [0.145, 6.828, 25.527], [5.392, 6.783, 23.581], [4.235, 8.825, 17.258], [8.663, 7.177, 21.253], [5.403, 9.313, 23.778], [1.898, 6.788, 23.577], [0.555, 8.009, 18.7], [8.803, 5.294, 17.311], [7.143, 1.57, 25.564], [0.15, 9.626, 25.593], [0.148, 1.569, 25.554], [8.653, 0.694, 21.251], [3.65, 8.196, 24.057], [7.143, 6.829, 25.536], [8.772, 3.947, 21.477], [3.801, 8.057, 22.002], [1.139, 5.944, 17.176], [7.497, 5.554, 21.728], [8.89, 6.785, 23.578], [7.153, 9.625, 25.598], [7.229, 8.328, 21.952], [4.985, 5.686, 17.858], [1.942, 9.268, 20.546], [1.898, 5.536, 25.166], [8.868, 7.421, 19.256], [7.143, 2.942, 24.09], [10.425, 0.156, 21.909], [9.538, 9.278, 18.114], [8.896, 5.536, 25.168], [3.193, 7.443, 19.259], [0.259, 3.29, 18.287], [5.401, 0.274, 25.182], [1.902, 1.532, 23.602], [1.888, 0.392, 21.664], [8.898, 9.313, 23.776], [1.902, 0.274, 25.179], [5.631, 7.112, 20.309], [2.043, 7.298, 21.103], [4.893, 0.418, 17.86], [6.672, 0.312, 21.538], [2.203, 7.248, 12.156], [6.845, 5.605, 16.894], [8.438, 8.297, 14.947], [2.054, 2.179, 16.573], [1.099, 5.704, 20.011], [6.336, 10.082, 12.479], [5.389, 1.722, 19.4], [6.724, 8.608, 13.784], [1.539, 1.898, 18.376], [3.01, 0.536, 18.541], [1.474, 1.843, 20.401], [2.845, 3.428, 19.096], [7.769, 0.953, 15.698], [4.049, 0.267, 21.551], [4.926, 2.444, 17.024], [0.477, 7.123, 11.338], [3.88, 0.337, 15.888], [8.656, 2.216, 16.684], [4.873, 3.666, 18.694], [10.367, 6.175, 18.558], [8.94, 9.925, 16.185], [6.739, 7.391, 17.537], [9.209, 4.957, 19.81], [5.944, 6.39, 12.558], [6.844, 4.047, 18.122], [7.166, 6.559, 15.068], [3.407, 8.908, 15.173], [1.874, 8.463, 16.455], [6.588, 0.131, 16.8], [0.883, 7.021, 15.57], [2.245, 9.123, 18.398], [9.732, 7.559, 16.373], [2.312, 1.029, 11.814], [4.962, 7.537, 18.484], [1.926, 7.832, 14.096], [6.713, 9.168, 10.796]]}, "structure_after_r2SCAN": {"cell_angstrom": [10.5, 10.5, 31.0], "elements": "Si O Si Si Si O O Si O O Si O O O O O Si O Si O O O O Si O Si Si O O O O Si O O O Si Si Si O O O Si Si Si Si O Si O O O O O O Si O O Si O O O O O O O O O Si O O Si O O Hf Hf O O O O Hf O Hf O O O O O O O Hf O O O O Hf Hf O O O Hf Hf O O Hf Hf O O O Hf O O O O O O O Hf Hf O Hf O O O O O O O O Hf O Hf O Hf Hf O O Hf O Hf O Hf O Hf Hf O Sc Ta Sc O O Sc O O Ta O O O Ta O O O O O Sc Ta O O O O O O Sc O O Ta Sc O O Ta O O", "tags": "000101000001100001110101011000110100001110110110101011000011010011101011212221211122111211212222122122212211221122212211112211121211211221221111111111111111111111111111111111111111", "positions_angstrom": [[4.517, 4.554, 6.382], [3.075, 4.313, 7.075], [4.161, 9.939, 6.399], [5.643, 7.162, 13.797], [8.043, 7.101, 6.465], [4.256, 0.512, 10.45], [4.951, 3.144, 5.725], [3.866, 0.668, 8.88], [1.1, 3.578, 8.742], [8.564, 9.489, 8.83], [5.426, 1.963, 6.742], [10.115, 0.812, 12.392], [8.971, 9.156, 11.447], [9.339, 2.092, 8.47], [1.422, 2.11, 6.635], [8.844, 5.83, 5.868], [1.598, 0.598, 7.215], [8.341, 2.659, 12.764], [1.022, 1.503, 12.736], [7.93, 6.892, 11.506], [9.036, 8.365, 6.527], [5.42, 4.567, 15.282], [6.899, 2.22, 7.308], [8.559, 1.121, 12.356], [2.257, 0.732, 8.694], [6.638, 5.973, 11.268], [7.96, 9.7, 10.306], [7.51, 6.721, 7.962], [4.508, 1.939, 8.096], [8.569, 0.456, 6.573], [7.261, 4.481, 11.373], [0.775, 4.693, 12.981], [5.689, 4.797, 7.489], [3.451, 2.81, 14.367], [2.621, 10.382, 6.18], [6.006, 6.187, 8.261], [9.541, 4.578, 6.584], [8.461, 1.982, 7.089], [4.013, 10.068, 12.837], [5.857, 6.093, 9.859], [1.888, 5.291, 12.023], [9.264, 9.726, 7.363], [4.854, 3.062, 15.166], [3.119, 10.326, 11.478], [1.624, 3.633, 7.189], [9.454, 7.702, 13.624], [9.293, 7.643, 11.949], [5.227, 0.574, 5.927], [4.263, 7.456, 14.508], [0.638, 4.596, 6.324], [9.657, 4.958, 12.641], [5.017, 7.252, 7.54], [2.594, 8.934, 10.943], [2.55, 1.652, 15.098], [9.304, 4.631, 8.217], [4.519, 5.859, 5.391], [5.155, 7.275, 5.914], [0.322, 10.137, 7.408], [0.046, 0.321, 17.857], [1.554, 0.824, 14.107], [6.736, 7.377, 5.53], [7.686, 0.315, 13.496], [4.384, 8.617, 5.492], [4.37, 9.854, 8.039], [0.816, 5.449, 14.419], [9.64, 3.434, 10.637], [8.7, 3.948, 11.854], [8.979, 3.137, 6.067], [5.989, 2.113, 14.489], [10.008, 3.449, 9.102], [0.88, 3.066, 13.029], [7.81, 0.764, 10.943], [3.12, 3.135, 23.743], [1.548, 4.052, 20.559], [8.364, 1.724, 23.258], [3.122, 1.763, 25.218], [1.373, 4.253, 23.441], [2.736, 5.683, 21.124], [-0.378, 3.138, 23.739], [4.865, 4.198, 20.287], [4.88, 9.404, 20.952], [2.988, 3.021, 21.653], [4.869, 1.724, 23.257], [3.118, 7.022, 25.189], [4.987, 9.54, 18.972], [-0.456, 7.791, 21.476], [6.678, 2.974, 21.711], [1.376, 9.509, 23.429], [4.774, 5.857, 21.321], [8.262, 2.493, 19.802], [6.621, 4.583, 25.262], [-0.319, 3.739, 21.616], [3.117, 4.58, 25.264], [-0.376, 8.393, 23.71], [4.869, 5.731, 24.827], [8.369, 4.25, 23.447], [8.198, 10.174, 19.392], [3.127, 9.819, 25.248], [8.374, 0.468, 24.835], [8.303, 3.503, 18.016], [4.869, 4.251, 23.452], [-0.377, 4.583, 25.256], [6.624, 8.389, 23.714], [4.818, 2.133, 21.047], [-0.38, 7.023, 25.181], [4.866, 6.978, 23.235], [3.75, 8.935, 16.95], [8.143, 7.367, 20.902], [4.878, 9.507, 23.432], [1.373, 6.982, 23.231], [0.128, 8.13, 18.433], [8.334, 5.377, 16.978], [6.618, 1.765, 25.219], [-0.375, 9.82, 25.248], [-0.377, 1.764, 25.209], [8.157, 0.819, 20.972], [3.125, 8.39, 23.711], [6.618, 7.023, 25.19], [8.263, 4.109, 21.132], [3.28, 8.23, 21.656], [0.649, 6.088, 16.815], [7.006, 5.73, 21.364], [8.365, 6.979, 23.232], [6.628, 9.82, 25.253], [6.72, 8.517, 21.616], [4.521, 5.798, 17.534], [1.451, 9.439, 20.201], [1.372, 5.731, 24.82], [8.388, 7.543, 18.908], [6.618, 3.136, 23.745], [9.937, 0.3, 21.643], [9.102, 9.374, 17.86], [8.37, 5.73, 24.822], [2.728, 7.582, 18.923], [-0.219, 3.367, 17.911], [4.876, 0.468, 24.836], [1.377, 1.726, 23.256], [1.382, 0.545, 21.332], [8.373, 9.508, 23.43], [1.376, 0.469, 24.834], [5.148, 7.244, 19.984], [1.519, 7.455, 20.715], [4.453, 0.532, 17.551], [6.161, 0.486, 21.221], [1.923, 7.265, 11.819], [6.376, 5.676, 16.601], [8.003, 8.348, 14.85], [1.634, 2.302, 16.245], [0.62, 5.83, 19.652], [5.937, 10.1, 12.207], [4.897, 1.863, 19.074], [6.392, 8.601, 13.483], [1.08, 2.002, 18.044], [2.561, 0.648, 18.198], [0.964, 1.983, 20.06], [2.364, 3.54, 18.768], [7.311, 1.024, 15.393], [3.545, 0.438, 21.211], [4.52, 2.542, 16.683], [0.104, 7.185, 11.218], [3.481, 0.437, 15.606], [8.132, 2.29, 16.416], [4.376, 3.788, 18.348], [9.873, 6.313, 18.156], [8.492, 10.016, 15.939], [6.273, 7.501, 17.18], [8.746, 5.063, 19.455], [5.545, 6.286, 12.432], [6.38, 4.151, 17.836], [6.837, 6.59, 14.808], [3.055, 9.013, 14.821], [1.402, 8.588, 16.053], [6.107, 0.159, 16.43], [0.45, 7.179, 15.155], [1.797, 9.237, 18.035], [9.305, 7.661, 16.239], [2.059, 1.051, 11.604], [4.508, 7.655, 18.161], [1.642, 7.917, 13.709], [6.47, 9.177, 10.572]]}, "run_times": ["melt and quench of 2 cells with the learned potential PET-MAD, 64 runs (180 atoms): 2,666 to 7,675 s each on 4 vCPUs (AMD EPYC, Intel Xeon).", "r²SCAN relaxation, 128 runs (180 atoms): 144 to 955 s each on 16 vCPUs (AMD EPYC, Intel Xeon).", "HSE06 single point, 4 runs (180 atoms): 532 to 933 s each on 16 vCPUs (AMD EPYC)."]}